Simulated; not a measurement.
{"formula": "ZnMn2Te4", "space_group": "Fd-3m", "property": "phonon-limited electrical resistivity", "method": {"name": "Harmonic phonons and their coupling to each spin's electrons by linear response in PBEsol, without spin–orbit coupling, and then the Boltzmann equation with the spins held in the ground state's order, whose result our own script scales to the converged plasma energies", "program": "dft", "known_error": "It leaves out magnons and disorder of the spins, and in our tests it gave 0.24 to 0.79 times the measured resistivities of seven magnets that are ordered at 300 K, and Fe's current a polarisation of 21%, against 77% measured in a film (arXiv:2412.20531)."}, "notes": ["The mesh of phonons stands for a supercell 11 Å wide.", "The current is shared between the spins by Ziman's formula, as if only phonons scattered, and no collision flipped a spin.", "Magnons and disorder of the spins are left out. They add to the resistivity and mix the two spins' currents, the more so the nearer the ordering temperature is, which isn't calculated here.", "A magnet's phonons are interpolated plainly, with no correction from the mesh for the Fermi surface, which can put λ a fifth or more off.", "These numbers are for spins that are held in order, which can itself make directions differ. If the real crystal orders only below 300 K, or not at all, then at 300 K its current isn't polarised, and any disordered moments may scatter more than the phonons do.", "It's in PBEsol since we don't run r²SCAN's linear response on magnets.", "The remaining notes are on the crystal's structure and ground state.", "r²SCAN+rVV10 can give a metal moments that are too large, or that the real one lacks, and can choose the wrong order."], "caution": "The crystal's structure or ground state is in some doubt; see the notes after the results.", "structure": {"origin_choice": 2, "cell": {"a": 11.463}, "sites": [["Zn", "8a", 0.125, 0.125, 0.125], ["Mn", "16d", 0.5, 0.5, 0.5], ["Te", "32e", 0.2571, 0.2571, 0.2571]], "relaxed_in": "r²SCAN+rVV10", "starting_structure": "a calculated one from the Materials Project"}, "values": {"resistivity_300K_microohm_cm": 70, "current_weighted_mean_free_path_300K_nm": 4.0, "currents_spin_polarisation_towards_the_majority_percent": 34, "carriers_by_spin": {"majority": {"plasma_energy_eV": 2.6, "states_at_fermi_level_per_eV_per_atom": 0.3, "electron_phonon_coupling_lambda": 0.61, "transport_electron_phonon_coupling": 0.61}, "minority": {"plasma_energy_eV": 1.2, "states_at_fermi_level_per_eV_per_atom": 0.19, "electron_phonon_coupling_lambda": 0.25, "transport_electron_phonon_coupling": 0.28}}}, "ground_state": {"method": "r²SCAN+rVV10", "program": "dft", "energy_above_hull_meV_per_atom": 38, "magnetic_order": "ferromagnetic"}, "notes_on_the_results": {"notes": ["The values aren't for the structure given, but for the one to which it relaxes again in PBEsol without dispersion forces, where its volume is 5.4% smaller. The moments within its atoms' spheres are 15% below the ground state's, and its net moment is 7.44 μB per formula unit, against the ground state's 8.00.", "Any mean free path isn't scaled to the converged plasma energies, and its convergence wasn't checked. With an eighth of the points on the mesh for the Fermi surface, the resistivity differs by 4%. For any spin that carries much of the current, the full mesh's density of states is within 3% of the converged one. The phonons' own mesh wasn't refined. At q = (0.5, 0.5, 0.5) in the reciprocal axes of the cell that is given, where a distortion would double the primitive cell, the phonons are merely interpolated, so an instability there could be missed.", "The remaining notes are on the crystal's structure and ground state.", "The Mn ions lie on a symmetry axis and, by a rough count from the net moment, may have their d level partly filled, and no run started from a Jahn–Teller distortion that alternates from ion to ion. So r²SCAN+rVV10 could have missed a gap that needs such a distortion, or an order of the orbitals or charges."]}, "run_times": {"this_property": ["PBEsol single point, 2 runs (14 atoms, spin-polarised): 8 s (3×3×3 k-mesh) and 33 s (7×7×7 k-mesh) on 4 vCPUs (AMD EPYC).", "PBEsol relaxation (14 atoms, 5×5×5 k-mesh, spin-polarised, 6 steps): 13 s on 16 vCPUs (AMD EPYC).", "PBEsol DFPT electron–phonon coupling with its ground state and Boltzmann resistivity (14 atoms, 108 k-points, 4-point q-mesh, 2,048-point fine k- and q-mesh, spin-polarised): 49 min on 60 vCPUs (Intel Xeon).", "Together these used 49 vCPU-hours."]}}